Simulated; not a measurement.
{"formula": "Ag2ZnSiSe4", "space_group": "I-4", "property": "point defect", "of": {"defect": "Al on Zn's site"}, "method": {"name": "r²SCAN supercell at one k-point, searched from several starting structures in PBEsol, corrected for its size, and set against HSE06's band edges", "program": "VASP 6.6.1, with our DFT code for the band edges and the permittivity, and pydefect 0.10.1 for the correction", "known_error": "Twenty donors' levels were 0.15 eV from measured ones on average, but the seven deeper than 0.1 eV were 0.4 off and the worst 1.4; formation energies were 0.5 eV off for Schottky and Frenkel pairs, nearly all in halides, and a like calculation of neutral oxygen vacancies was 0.8 eV off."}, "notes": ["Charges from +1 to −1 were calculated, in a supercell of 48 atoms whose images lie 10.9 Å apart. There, at one mean-value k-point, away from Γ, VASP relaxed ten defect structures with PBEsol, and then, with r²SCAN, the best at each charge that the defect held. A relaxation stops, often at its first step in the second functional, once it is predicted to gain under 4 meV more in the first or 8 meV in the second, and that gain is counted. One that runs out of steps may have up to 50 meV left. The size correction (after Kumagai and Oba) uses a static permittivity of 9.5 to 10.0 by axis.", "Only the nearest neighbours are listed, so longer bonds may be left out.", "The remaining notes are on the crystal's structure and ground state.", "r²SCAN puts Cu's and Ag's filled d levels too high, so such a compound's gap is typically 0.6 to 1.1 eV too narrow, and can close."], "structure": {"cell": {"a": 5.981, "c": 10.79}, "sites": [["Ag", "2a", 0, 0, 0], ["Ag", "2c", 0, 0.5, 0.25], ["Zn", "2b", 0, 0, 0.5], ["Si", "2d", 0, 0.5, 0.75], ["Se", "8g", 0.2096, 0.2645, 0.6295]], "relaxed_in": "r²SCAN", "starting_structure": "a calculated one, made by putting other elements into a structure from the Materials Project or the Crystallography Open Database and relaxing it with the learned potential PET-OMat"}, "values": {"host_band_gap_eV": 1.97, "stable_charges": [1, 0], "transition_levels": [{"charges": "+1/0", "above_valence_band_eV": 1.95, "below_conduction_band_eV": 0.02, "kind": "shallow donor"}], "formation_energy_with_fermi_level_at_valence_band_top_eV": {"+1": -0.6, "0": 1.35, "-1": 3.87}, "formation_energy_with_fermi_level_in_mid_gap_eV": 0.39, "growth_for_these_energies": {"favours_the_defect": "most", "chemical_potentials_from_elements_at_0_K_eV": {"Al": -1.88, "Zn": -1.16}, "in_equilibrium_with": ["the phases into which the crystal would decompose, in its place", "elemental Ag", "solid SiSe₂ (structure by analogy)", "solid AgAlSe₂ from the Materials Project"]}}, "ground_state": {"method": "r²SCAN", "program": "our DFT code", "energy_above_hull_meV_per_atom": 6, "magnetic_order": "none"}, "notes_on_the_results": {"notes": ["Aligned by the mean electrostatic potential, HSE06's valence-band top lies 0.38 eV below r²SCAN's, and its conduction-band bottom 0.21 eV above r²SCAN's, whose gap is 1.38 eV with the supercell's settings. Unless it is said below, a deep level stays put while those edges move, so its depth changes by that edge's shift.", "The level (+1/0) is shallow: no deeper state of its electron was found by a search that began in PBEsol, and a hydrogen-like model with a calculated band mass of 0.15 free-electron masses binds it by roughly 0.022 eV. No negative state was found to be stable in the gap (though the crossing (+1/−1) lies only 0.26 eV inside the conduction band).", "At a charge of +1, it has 4 Se at 2.41 Å, where Zn had 4 Se at 2.45 Å.", "At a charge of −1 it or the atoms near it can rearrange, but the best such structure that was found misses being stable by 0.55 eV where it comes nearest: it has 3 Se at 2.51 Å and 2 Ag at 2.55 to 2.73 Å, where Zn had 4 Se at 2.45 Å (of which 1 Se is now 3.25 Å away), and lies 1.2 Å off the site.", "These energies put the crystal 6 meV per atom above its competing phases of other formulas, which is within the functional's error, so it is taken as level with them, which narrows the chemical potentials' range or fixes them.", "With the Fermi level less than 0.60 eV above the valence-band top its energy is below zero, so it would form until it had pushed the Fermi level back."]}, "run_times": {"this_property": ["Our DFT code, r²SCAN single point (8 atoms, 4×4×4 k-mesh): 10 s on 4 vCPUs (AMD EPYC).", "Our DFT code, HSE06 single point with band energies (8 atoms, 75 k-points, bands at 2 k-points): 57 s on 16 vCPUs (AMD EPYC).", "Our DFT code, r²SCAN single point with band energies (8 atoms, 5×5×5 k-mesh, bands at 4 k-points): 11 s on 4 vCPUs (AMD EPYC).", "Our DFT code, r²SCAN DFPT Γ-point phonons, permittivity and Born charges with their ground state (8 atoms, 128 k-points, further k-points of its own for the field's response): 70 s on 16 vCPUs (AMD EPYC).", "pydefect, finite-size charge corrections, 9 runs: 1 to 2 s each on 4 vCPUs (AMD EPYC), summing to 16 s.", "Its runs, timed or not, include those on the perfect crystal, and any on an element, but not those behind its hull of competing phases."]}}